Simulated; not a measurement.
{"material": "amorphous SiO₂/largely crystalline HfO₂ with an oxide layer of 75% Gd and 25% Ca", "family": "dipole layers between amorphous silica and largely crystalline hafnia", "design": {"dopant": "Gd", "codopant": "Ca", "share": 25}, "added_cations_1e14_per_cm2": {"Ca": 1.81, "Gd": 5.44}, "method": "Learned potentials made this structure. NEP89 quenched the two films, and PET-MAD relaxed them, and then, with every mass set to 25 u, melted the middle of the stack at 5000 K, held it at 3200 K for 4.5 ps, cooled it to 1400 K in 9 ps and then to 100 K, and relaxed it. r²SCAN in VASP at 420 eV (PAW, Γ point, dipole correction) then relaxed it for up to 12 steps, towards 0.12 eV/Å. Atoms tagged 0 stayed where the potentials put them, and those tagged 2 moved as one body. A threshold shift is the vacuum step of a blank, which is the same stack with a layer of HfO₂, less this stack's. The learned potential is poor for open 4f shells, so it melted Y in place of Gd, and only the DFT relaxation tells the two apart. There Gd is trivalent, with its 4f electrons held in the core, so their levels are left out of the gap. Our DFT code has no PAW file of Eu, Gd or Yb with 4f in the core, so VASP calculated these cells. The undoped ones are our DFT code's.", "check_against_measurements": "This method missed its check: for six elements, differences between mean shifts were 0.32 V off, where 0.25 was allowed and predicting no change gives 0.44. That supports a large change's direction, and not its size. The other quantities are unchecked. No measured shift was compared for Ca. Measured with Gd alone, in other stacks: about −0.35 V from a cap of unknown dose, though +0.11 V without the gate's silicon overlayer (Caraveo-Frescas et al., Applied Physics Letters, 2012).", "limits": "There is no silicon channel, gate metal or fixed charge, and the layer was put at the interface by hand. The potentials have no explicit long-range electrostatics. PET-MAD's energies favour large dipoles more than r²SCAN's do, so it probably exaggerates differences between layers. The slab's free faces can set its gap. The melt's height is fixed by an assumed volume for each oxide, which the added thickness mostly repeats.", "note": "This is one small glass. Its step scatters from glass to glass by 0.6 to 1.2 V, depending on the layer, so only the mean of many is a prediction. A state's shares are of its weight inside VASP's PAW spheres, and another division would give other shares.", "zero_of_the_shifts": "The blank only adds HfO₂ to HfO₂, which should shift nothing, yet its vacuum step lies 0.26 ± 0.05 V from that of the stack with no layer, for an unknown cause. So the zero of these shifts is unsure by about that much, and those from the blank were mostly more negative than the measured ones.", "threshold_shift_of_all_cells_V": {"mean": -0.67, "standard_error": 0.079, "cells": 127, "mean_from_the_stack_with_no_layer": -0.409}, "r2SCAN": {"vacuum_step_hafnia_less_silica_eV": 0.563, "slab_gap_eV": 3.507, "highest_filled_state_shares": {"Si": 0.0, "O": 0.95, "Hf": 0.05, "Gd": 0.0, "Ca": 0.0}, "lowest_empty_state_shares": {"Si": 0.28, "O": 0.54, "Hf": 0.01, "Gd": 0.16, "Ca": 0.01}, "threshold_shift_V": -2.358, "largest_force_left_eV_per_angstrom": 0.709, "dopants": {"Ca": {"effective_coordination_number": 4.11, "oxygen_bond_angstrom": 2.36, "share_of_its_oxygens_on_Si": 0.56, "share_of_its_oxygens_on_Hf": 0.78}, "Gd": {"effective_coordination_number": 5.06, "oxygen_bond_angstrom": 2.27, "share_of_its_oxygens_on_Si": 0.34, "share_of_its_oxygens_on_Hf": 0.72}}, "Si_O_Si_bridges": 43, "oxygens_on_one_Si": 11, "O_O_bonds": 0}, "structure_from_the_learned_potentials": {"cell_angstrom": [10.5, 10.5, 29.0], "elements": "Si O O Si O O Si O O O O O O O O O O O Si Si O Si O O O O Si Si O O Si O O Si Si O Si O Si Si O O O O Si Si O O O O O O O Si Si O O O Si Si Si O O Si O O O Si O O O Si O O O O Hf O O O O Hf O O O O Hf O O O O O O Hf O Hf O O Hf O O O O Hf Hf Hf Hf Hf O Hf Hf Hf Hf O Hf Hf Hf O Hf O O O O Hf O Hf O O O O O O O O O O Hf O O Hf O Hf O O Gd Gd Gd Gd O O O O O Ca O O O O Gd O Ca O Gd", "tags": "0010011010001101100100001001101110110010011110000110110111001001011101011112112111121122221212222122122211212111212211221112211122121222112221121111111111111111111", "positions_angstrom": [[9.808, 4.388, 5.967], [6.827, 3.411, 7.761], [9.623, 7.206, 12.112], [0.954, 9.727, 6.415], [6.502, 7.398, 5.419], [5.095, 6.681, 9.702], [2.948, 4.496, 9.145], [2.878, 5.903, 8.323], [8.594, 7.675, 9.755], [0.759, 0.532, 5.429], [5.803, 4.938, 5.971], [9.678, 7.114, 7.423], [2.628, 5.431, 13.315], [7.623, 1.907, 11.378], [9.866, 4.404, 7.582], [3.009, 8.306, 9.176], [2.131, 1.414, 11.62], [4.779, 7.23, 7.256], [6.358, 0.833, 6.403], [9.066, 1.712, 10.677], [8.28, 4.0, 5.573], [10.03, 7.358, 5.859], [0.396, 3.266, 5.474], [7.738, 0.859, 7.301], [6.094, 4.231, 10.234], [0.888, 8.255, 5.733], [6.811, 3.658, 6.164], [8.954, 6.448, 10.885], [3.426, 9.67, 11.289], [4.859, 0.7, 7.119], [10.362, 4.178, 9.099], [2.647, 7.262, 11.586], [4.972, 5.934, 12.123], [3.263, 0.778, 7.553], [5.791, 3.252, 8.988], [3.143, 4.762, 10.737], [3.914, 7.117, 8.599], [10.159, 9.804, 7.437], [6.294, 1.041, 10.862], [6.037, 6.415, 6.614], [4.265, 3.652, 8.58], [1.287, 6.772, 16.041], [6.034, 1.706, 9.4], [1.455, 3.865, 9.032], [3.322, 5.835, 11.961], [0.844, 1.93, 6.279], [7.196, 6.24, 7.772], [6.655, 10.052, 5.422], [10.175, 5.834, 5.293], [4.796, 1.293, 11.514], [9.884, 5.437, 10.034], [2.39, 1.992, 6.842], [0.84, 9.037, 10.808], [3.384, 0.741, 10.852], [7.415, 8.677, 5.816], [10.003, 0.855, 11.702], [9.657, 2.974, 9.937], [3.236, 0.901, 9.215], [9.21, 0.554, 7.948], [8.287, 7.394, 8.191], [0.866, 1.16, 12.652], [6.299, 2.237, 5.558], [8.869, 8.301, 5.171], [2.347, 8.575, 10.671], [10.222, 1.77, 7.479], [7.408, 6.084, 11.25], [10.1, 6.12, 17.794], [5.889, 5.738, 10.781], [7.6, 8.695, 7.458], [8.961, 0.485, 9.55], [2.43, 9.941, 7.083], [0.774, 5.435, 16.83], [7.802, 0.992, 18.06], [2.874, 9.596, 16.162], [6.269, 5.169, 20.202], [6.291, 9.024, 23.817], [0.107, 8.227, 17.571], [2.798, 0.179, 20.118], [2.793, 9.026, 23.819], [1.569, 7.642, 18.948], [0.704, 10.073, 18.039], [7.158, 9.418, 18.692], [8.865, 8.292, 18.564], [4.538, 6.621, 21.815], [4.336, 6.357, 18.327], [4.754, 1.417, 17.241], [4.536, 2.623, 23.391], [9.789, 6.585, 23.776], [1.04, 9.346, 22.006], [2.79, 3.772, 23.829], [1.626, 4.696, 18.025], [6.287, 1.33, 23.762], [6.439, 7.823, 19.585], [2.79, 10.461, 22.286], [1.032, 1.375, 21.806], [6.292, 10.461, 22.289], [4.536, 1.37, 21.805], [1.589, 1.776, 17.644], [9.791, 10.465, 22.292], [9.791, 9.028, 23.824], [9.791, 5.321, 20.26], [4.541, 9.344, 22.0], [8.04, 1.374, 21.81], [4.541, 7.877, 23.396], [0.91, 0.96, 19.445], [9.479, 2.874, 16.971], [1.037, 2.623, 23.396], [4.616, 4.583, 19.314], [6.284, 3.772, 23.819], [1.092, 5.882, 19.632], [8.18, 1.919, 19.778], [1.328, 0.358, 16.032], [8.042, 7.877, 23.396], [6.424, 0.182, 20.199], [6.288, 5.212, 22.295], [2.788, 5.212, 22.301], [4.592, 1.047, 19.486], [9.986, 1.283, 15.938], [1.04, 7.879, 23.401], [9.788, 1.332, 23.766], [4.874, 9.657, 18.417], [6.102, 2.564, 19.437], [7.997, 3.774, 18.185], [9.79, 5.215, 22.302], [8.043, 6.623, 21.814], [6.451, 2.679, 17.34], [9.617, 0.315, 20.194], [6.906, 9.355, 16.718], [8.04, 4.097, 22.009], [8.044, 9.346, 22.003], [2.908, 5.316, 20.263], [2.79, 6.584, 23.772], [10.29, 9.119, 15.775], [2.786, 1.33, 23.757], [1.039, 4.098, 22.014], [6.293, 6.581, 23.766], [4.887, 9.834, 16.216], [0.418, 2.572, 13.2], [4.535, 4.094, 22.004], [8.038, 2.626, 23.396], [9.787, 3.774, 23.828], [3.156, 2.922, 17.058], [7.766, 2.502, 15.863], [1.036, 6.626, 21.818], [1.724, 3.763, 14.301], [8.191, 0.084, 15.353], [4.256, 7.906, 19.725], [8.021, 6.205, 19.388], [1.029, 10.45, 13.715], [5.892, 0.247, 14.695], [5.038, 4.07, 17.336], [4.938, 8.229, 14.954], [2.506, 1.935, 15.333], [3.755, 6.543, 16.117], [6.704, 10.005, 11.112], [3.516, 2.792, 19.176], [10.005, 2.475, 18.973], [2.89, 4.516, 15.913], [5.927, 9.233, 13.233], [0.065, 4.276, 15.907], [0.707, 8.094, 14.002], [8.105, 9.428, 13.443], [9.088, 9.299, 11.437]]}, "structure_after_r2SCAN": {"cell_angstrom": [10.5, 10.5, 29.0], "elements": "Si O O Si O O Si O O O O O O O O O O O Si Si O Si O O O O Si Si O O Si O O Si Si O Si O Si Si O O O O Si Si O O O O O O O Si Si O O O Si Si Si O O Si O O O Si O O O Si O O O O Hf O O O O Hf O O O O Hf O O O O O O Hf O Hf O O Hf O O O O Hf Hf Hf Hf Hf O Hf Hf Hf Hf O Hf Hf Hf O Hf O O O O Hf O Hf O O O O O O O O O O Hf O O Hf O Hf O O Gd Gd Gd Gd O O O O O Ca O O O O Gd O Ca O Gd", "tags": "0010011010001101100100001001101110110010011110000110110111001001011101011112112111121122221212222122122211212111212211221112211122121222112221121111111111111111111", "positions_angstrom": [[9.808, 4.388, 5.967], [6.827, 3.411, 7.761], [9.773, 7.079, 12.023], [0.954, 9.727, 6.415], [6.502, 7.398, 5.419], [5.083, 6.647, 9.704], [2.947, 4.489, 9.135], [2.878, 5.903, 8.323], [8.596, 7.629, 9.749], [0.759, 0.532, 5.429], [5.803, 4.938, 5.971], [9.678, 7.114, 7.423], [2.682, 5.526, 13.294], [7.634, 1.891, 11.365], [9.866, 4.404, 7.582], [3.096, 8.362, 9.133], [2.179, 1.54, 11.659], [4.779, 7.23, 7.256], [6.358, 0.833, 6.403], [9.067, 1.667, 10.661], [8.28, 4.0, 5.573], [10.03, 7.358, 5.859], [0.396, 3.266, 5.474], [7.738, 0.859, 7.301], [6.117, 4.206, 10.221], [0.888, 8.255, 5.733], [6.811, 3.658, 6.164], [8.988, 6.384, 10.859], [3.422, 9.754, 11.256], [4.859, 0.7, 7.119], [10.368, 4.116, 9.08], [2.75, 7.332, 11.542], [4.993, 5.878, 12.1], [3.263, 0.778, 7.553], [5.792, 3.227, 8.982], [3.108, 4.766, 10.736], [3.914, 7.117, 8.599], [10.159, 9.804, 7.437], [6.297, 1.033, 10.856], [6.037, 6.415, 6.614], [4.265, 3.652, 8.58], [1.896, 6.548, 15.933], [6.052, 1.688, 9.376], [1.47, 3.834, 9.008], [3.348, 5.876, 11.914], [0.844, 1.93, 6.279], [7.196, 6.24, 7.772], [6.655, 10.052, 5.422], [10.175, 5.834, 5.293], [4.801, 1.4, 11.476], [9.865, 5.366, 9.982], [2.39, 1.992, 6.842], [0.904, 9.037, 10.6], [3.398, 0.823, 10.848], [7.415, 8.677, 5.816], [10.077, 0.832, 11.607], [9.674, 2.911, 9.901], [3.218, 0.951, 9.205], [9.21, 0.554, 7.948], [8.287, 7.394, 8.191], [0.872, 1.078, 12.626], [6.299, 2.237, 5.558], [8.869, 8.301, 5.171], [2.421, 8.636, 10.604], [10.222, 1.77, 7.479], [7.426, 6.072, 11.241], [10.732, 5.72, 17.523], [5.92, 5.71, 10.763], [7.6, 8.695, 7.458], [8.944, 0.447, 9.533], [2.43, 9.941, 7.083], [1.47, 5.038, 16.502], [8.074, 0.67, 17.659], [3.181, 9.339, 15.768], [6.662, 4.832, 19.888], [6.696, 8.727, 23.481], [0.609, 7.838, 17.307], [3.171, -0.101, 19.816], [3.198, 8.729, 23.483], [2.056, 7.288, 18.739], [1.135, 9.698, 17.799], [7.581, 9.031, 18.421], [9.284, 7.912, 18.201], [4.942, 6.324, 21.478], [4.84, 5.994, 18.003], [5.064, 1.094, 16.982], [4.941, 2.326, 23.055], [10.194, 6.288, 23.44], [1.444, 9.048, 21.67], [3.194, 3.474, 23.492], [2.128, 4.211, 17.805], [6.692, 1.033, 23.426], [6.821, 7.502, 19.284], [3.195, 10.164, 21.949], [1.436, 1.078, 21.47], [6.696, 10.164, 21.953], [4.94, 1.073, 21.469], [2.015, 1.399, 17.407], [10.196, 10.168, 21.956], [10.196, 8.731, 23.487], [10.191, 4.984, 19.941], [4.945, 9.046, 21.664], [8.445, 1.077, 21.473], [4.946, 7.58, 23.059], [1.27, 0.632, 19.15], [9.814, 2.706, 16.631], [1.442, 2.326, 23.06], [5.026, 4.235, 19.013], [6.689, 3.475, 23.482], [1.498, 5.506, 19.324], [8.521, 1.547, 19.42], [1.626, 0.061, 15.821], [8.447, 7.58, 23.06], [6.862, -0.102, 19.86], [6.692, 4.914, 21.958], [3.193, 4.915, 21.965], [4.972, 0.726, 19.195], [10.317, 0.984, 15.85], [1.445, 7.582, 23.064], [10.192, 1.035, 23.43], [5.193, 9.34, 18.185], [6.464, 2.271, 19.071], [8.314, 3.494, 17.828], [10.194, 4.918, 21.966], [8.448, 6.326, 21.477], [6.788, 2.347, 16.985], [9.961, -0.016, 19.85], [7.208, 8.946, 16.48], [8.445, 3.8, 21.672], [8.448, 9.049, 21.667], [3.367, 5.054, 19.936], [3.195, 6.287, 23.436], [10.75, 8.793, 15.56], [3.19, 1.033, 23.42], [1.444, 3.801, 21.678], [6.698, 6.284, 23.43], [5.172, 9.524, 16.076], [0.374, 2.423, 13.287], [4.94, 3.797, 21.667], [8.442, 2.328, 23.059], [10.192, 3.477, 23.492], [3.452, 2.634, 16.816], [8.121, 2.268, 15.525], [1.44, 6.329, 21.482], [2.079, 3.455, 13.904], [8.497, -0.169, 15.242], [4.533, 7.525, 19.442], [8.422, 5.848, 19.031], [1.135, 10.272, 13.504], [6.135, -0.008, 14.578], [5.335, 3.737, 16.916], [5.218, 7.898, 14.791], [2.815, 1.704, 15.048], [4.419, 6.034, 15.836], [6.674, 9.997, 11.054], [3.915, 2.479, 18.884], [10.326, 2.116, 18.587], [3.03, 4.275, 15.657], [6.166, 8.966, 13.127], [0.505, 4.009, 15.59], [1.419, 7.736, 13.986], [8.3, 9.208, 13.321], [9.308, 9.198, 11.414]]}, "run_times": ["melt and quench of 2 cells with the learned potential PET-MAD, 64 runs (163 atoms): 2,271 to 5,568 s each on 4 vCPUs (AMD EPYC, Intel Xeon).", "r²SCAN relaxation in VASP, 127 runs (163 atoms): 936 to 10,244 s each on 16 vCPUs (AMD EPYC, Intel Xeon).", "HSE06 single point in VASP, 4 runs (163 atoms): 1,462 to 2,427 s each on 16 vCPUs (AMD EPYC, Intel Xeon)."]}